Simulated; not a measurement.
{"formula": "RhAuAl2", "space_group": "Cm", "property": "relaxed structure and formation energy", "method": {"name": "r²SCAN", "program": "our DFT code", "known_error": "On alloys and other crystals with few anions or none in our tests, it missed measured formation enthalpies by 0.05 eV per atom and volumes by 1.5% on average. Its competing phases and elements may have used any of our builds. Put on one zero, their energies agreed within 0.13 meV per atom in nine of ten, but about one magnetic run in fifty ended in another state."}, "notes": ["A learned potential took the relaxation's first steps, and DFT finished it. No distortion of lower symmetry was looked for, except any that an order of spins or orbitals brings, so the crystal may be unstable against one.", "The values with spin–orbit coupling rest on a further run, with no atom moved. All the others leave it out. In our tests on six compounds, our DFT code and VASP differed by 0.01 eV per atom on average in the coupling's effect on the formation energy.", "The hull is built from a list of measured and predicted phases of these elements, in the same method. Most of those were relaxed by a learned potential and then loosely by DFT, which in a few left the potential's cell as it was.", "In our tests the cohesive energies of 22 transition metals missed by 0.4 eV per atom on average, and a compound carries its elements' errors in proportion.", "The states at the Fermi level are averaged over about 0.1 eV.", "A label such as Al1 counts that element's sites, in the structure's order.", "The formation energy is relative to fcc Rh, fcc Au and fcc Al.", "Our list of phases has no other structure of this formula, so none was compared."], "values": {"formation_energy_eV_per_atom": -0.697, "energy_above_hull_meV_per_atom": 91, "cohesive_energy_eV_per_atom": 4.71, "band_gap_eV": 0.0, "states_at_fermi_level_per_eV_per_atom": 0.3, "unenhanced_sommerfeld_coefficient_mJ_per_K2_per_mol_of_atoms": 0.71, "density_g_per_cm3": 9.95, "volume_Å3_per_atom": 14.76, "magnetic_order": "none", "formation_energy_with_spin_orbit_eV_per_atom": -0.713, "band_gap_with_spin_orbit_eV": 0.0, "states_at_fermi_level_with_spin_orbit_per_eV_per_atom": 0.29, "dimensions_of_bonding": 3, "is_polar": true, "nearest_neighbours_Å": {"Rh–Al": 2.56, "Au–Al": 2.58}, "neighbours": {"Rh": "7 Al at 2.56 to 2.73 Å and 4 Au (1 at 2.89, 2 at 2.95 and 1 at 3.04 Å)", "Au": "7 Al (1 at 2.58, 4 at 2.65 and 2 at 2.68 Å), 4 Rh (1 at 2.89, 2 at 2.95 and 1 at 3.04 Å) and 2 Au at 3.16 Å", "Al1": "3 Au (1 at 2.58 and 2 at 2.65 Å), 4 Rh (2 at 2.60 and 2 at 2.73 Å) and 6 Al at 2.89 to 3.16 Å", "Al2": "3 Rh (2 at 2.56 and 1 at 2.63 Å), 4 Au (2 at 2.65 and 2 at 2.68 Å) and 4 Al (2 at 2.89, 1 at 2.97 and 1 at 3.01 Å)"}, "shortest_distances_of_other_pairs_Å": {"Rh–Rh": 3.16}, "lowest_mixture_of_other_formulas": [{"formula": "RhAl", "space_group": "Pm-3m", "share_of_atoms": 0.5, "formation_energy_eV_per_atom": -1.167, "structure_is_from": "the Materials Project"}, {"formula": "Au7Al4", "space_group": "P2_1/m", "share_of_atoms": 0.275, "formation_energy_eV_per_atom": -0.349, "structure_is_from": "our own calculations"}, {"formula": "AuAl2", "space_group": "Fm-3m", "share_of_atoms": 0.225, "formation_energy_eV_per_atom": -0.483, "structure_is_from": "the Materials Project"}], "energy_above_that_mixture_meV_per_atom": 91}, "structure": {"cell": {"a": 9.095, "b": 3.163, "c": 4.287, "beta": 106.82}, "sites": [["Rh", "2a", 0, 0, 0], ["Au", "2a", 0.2349, 0, 0.6211], ["Al", "2a", 0.4912, 0, 0.4751], ["Al", "2a", 0.7311, 0, 0.1155]], "relaxed_in": "r²SCAN", "before_relaxation": {"source": "a calculated one from the Alexandria database", "space_group": "Cm", "cell": {"a": 9.168, "b": 3.2, "c": 4.318, "beta": 106.76}, "sites": [["Rh", "2a", 0, 0, 0], ["Au", "2a", 0.2354, 0, 0.6202], ["Al", "2a", 0.491, 0, 0.474], ["Al", "2a", 0.7311, 0, 0.1136]]}}, "notes_on_the_results": {"notes": ["No lower state came from starting with parallel spins. The first, coarse run had moments, which died in the relaxation.", "Its electrons could fill whole bands, but these overlap the next by at least 1.44 eV."]}, "run_times": {"relaxation_and_ground_state": ["The learned potential PET-MAD, first guess at the structure, which DFT may not use (4 atoms): 17 s on 4 vCPUs (AMD EPYC).", "Our DFT code, r²SCAN single point, 4 runs (4 atoms): from 12 s (576 k-points, light settings) to 21 s (576 k-points, spin-polarised, light settings) on 4 vCPUs (Intel Xeon), summing to 60 s.", "Our DFT code, r²SCAN relaxation, 3 runs (4 atoms, 7 steps): from 22 s (672 k-points, spin-polarised) to 40 s (3,920 k-points) on 16 vCPUs (Intel Xeon), summing to 88 s.", "Our DFT code, r²SCAN single point with band energies (4 atoms, 800 k-points, bands at 990 k-points): 11 s on 16 vCPUs (Intel Xeon).", "Our DFT code, r²SCAN single point with density of states (4 atoms, 2,520 k-points): 21 s on 16 vCPUs (Intel Xeon).", "Our DFT code, r²SCAN+SOC single point with density of states (4 atoms, 2,520 k-points): 39 s on 16 vCPUs (Intel Xeon).", "Together these used 48 vCPU-minutes."]}}